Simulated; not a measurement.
{"film": "borophosphosilicate glass with three B and two P to 14 Si", "guest": "Rb", "method": "Plane-wave PAW DFT in our DFT code, at Γ, in fixed periodic cells with one added atom of the guest. Many starts were proposed by a learned potential, and r²SCAN found every structure here, with a cutoff of 330 eV, coarse grids and a held total spin. Energies are single points at those structures, with a free spin and the program's search for lower electronic states, in r²SCAN, r²SCAN+rVV10 and PBEsol at 570 eV, and in HSE06 and DD-PBE0 at 510 eV. (The cutoffs are smooth, and the program's warnings quote their upper ends, 10% higher.) Another method may prefer another site, spin or path than r²SCAN's. DD-PBE0 is PBE0 with 1/ε∞ of exact exchange, here 0.46. A full shell with a wide gap was tested for a magnetic state only in r²SCAN. There is no spin–orbit coupling, and no thermal or zero-point term. A cell's highest filled and lowest empty Kohn–Sham levels are given where they lie at the guest, shifted for its images, which can put them outside the gap.", "cells": "The film is modelled by 5 periodic cells, with no surface, which were chosen from 12 for a low energy and a wide gap. Each was built from chosen groups, with no dangling bond, by Wooten, Winer and Weaire's bond switching on our own rough springs, at a chosen 2.18 g/cm³, so its chemistry is assumed, and a deposited film has more defects. The learned potential PET-MAD-S 1.6 then relaxed each, with or without a brief anneal, and kept whichever of 40 or more local disturbances lowered it, and r²SCAN+rVV10 relaxed it to zero stress. This record uses 2 of them.", "check_against_measurements": "We found no measured energy of solution or charge level to check these against. Ten ions' bonds in silica, two silicate glasses and As₂Se₃ were a mean of 3.7% from those in X-ray absorption, and mostly too long, which missed our mark of 3%. The measured ions have compensating charges nearby, which these lack, and six are in a glass of another composition.", "known_errors": "Cells scatter by a median 0.14 eV, and in 10 trials another seed's first search moved the stablest energy by a mean of 0.15 eV (each about 6% of a typical one), and at worst by 0.65 eV. In cells four times as large, 9 energies at charge +1 moved by a mean of 0.02 eV (about 1%), 16 at +2 by 0.10 eV (2%), and 10 at higher charges by 0.25 eV (5%), and at worst by 0.53 eV. About a tenth of charged sites have a potential that is centred away from the guest, and can be further off. VASP's r²SCAN, at the same structures, differed from 21 energies of solution by a mean of 0.04 eV (1.5%). A search twice as hard found a site over 0.1 eV lower for 16 of 81 charges, and ended that much higher for 3. Real films have rarer and deeper sites, and other defects, than a few small cells do, and their density may differ.", "film_alone": {"atoms_in_a_cell": {"Si": 28, "B": 6, "P": 4, "O": 75}, "density_g_per_cm3": 2.26, "r²SCAN_permittivity_at_Γ_as_a_median_of_three_cells": {"static": 3.95, "optical": 2.19}, "gap_at_Γ_eV": {"r²SCAN": 5.89, "r²SCAN+rVV10": 5.76, "PBEsol": 5.25, "HSE06": 7.01, "DD-PBE0": 9.91}}, "definitions": "An energy of solution is that of moving one atom from its own crystal (bcc Rb, relaxed in each semilocal method on a dense mesh), or from the vacuum, to the lowest site found in a cell. Any electrons go to or from the middle of that method's gap. A real contact sets another Fermi level, and each eV higher adds the charge × 1 eV, so a negative energy needn't mean that the metal dissolves. A charge is the whole cell's, and needn't be the guest's oxidation state. Its images are corrected by Kumagai and Oba's scheme. Charges from 0 to +1 were tried. A learned potential relaxed over 100 starts in a cell, in its voids and its bonds, and at each charge r²SCAN relaxed the lowest few and some others. The guest replaces no atom, so a slow reaction with the film could end lower. A charge has values only if r²SCAN leaves no loose electron, hole or spin in the film in at least half of the cells, though the film's own bonds may take up or give a pair of electrons. A level under 0 or over the gap lies in a band. Two of the film's atoms count as bonded up to 0.33 Å over their covalent radii's sum, unless both are Si, Ge, B or P and they share two or more N, O or C neighbours. A bond is listed as broken or made only if their distance also changes by over 0.5 Å, and a metal's contacts with metals, Si or Ge aren't listed.", "stablest_charge_at_mid-gap": {"r²SCAN": "+1", "r²SCAN+rVV10": "+1", "PBEsol": "+1", "HSE06": "+1", "DD-PBE0": "+1"}, "its_mean_energy_of_solution_eV": {"from_its_crystal": {"r²SCAN": -2.62, "r²SCAN+rVV10": -2.87, "PBEsol": -2.38}, "from_the_free_atom": {"r²SCAN": -3.36, "r²SCAN+rVV10": -3.7, "PBEsol": -3.21, "HSE06": -3.37, "DD-PBE0": -3.88}}, "references'_moments_μB": {"the_free_atom": 1.0}, "methods_agree_on": {"the_sign_from_its_crystal": true, "the_sign_from_the_free_atom": true}, "by_charge": {"+1": {"mean_from_its_crystal_eV": {"r²SCAN": -2.62, "r²SCAN+rVV10": -2.87, "PBEsol": -2.38}, "mean_from_the_free_atom_eV": {"r²SCAN": -3.36, "r²SCAN+rVV10": -3.7, "PBEsol": -3.21, "HSE06": -3.37, "DD-PBE0": -3.88}, "r²SCAN_lowest_sites": {"cell 1": {"from_its_crystal_eV": -2.68, "charge_correction_in_that_eV": 0.48, "film's_bonds_changed": "none", "neighbours_Å": "O 2.70, O 2.74, O 2.89, O 2.92, O 3.13, O 3.17, O 3.30, O 3.39", "guest's_Bader_charge_e": 0.92, "cell's_moment_μB": 0, "atoms_within_3.6_Å_of_the_guest_xyz": "O 0.85 -2.56 0.17; O -0.95 1.23 -2.26; O 0.54 1.99 2.03; O -1.73 -1.77 -1.56; O 3.03 0.55 -0.59; O 1.52 2.41 -1.39; O -1.83 2.44 1.26; O 1.84 0.04 2.85; O 0.51 -2.05 -2.82; Si -0.43 3.19 1.56"}, "cell 2": {"from_its_crystal_eV": -2.56, "charge_correction_in_that_eV": 0.47, "film's_bonds_changed": "none", "neighbours_Å": "O 2.77, O 2.77, O 2.83, O 2.92, O 3.22, O 3.24", "guest's_Bader_charge_e": 0.92, "cell's_moment_μB": 0, "atoms_within_3.6_Å_of_the_guest_xyz": "O -0.44 -1.21 2.45; O -1.57 -0.81 -2.14; O -1.12 2.42 -0.95; O 0.46 1.33 -2.55; O -3.13 -0.56 0.54; O -1.57 1.14 2.59; P -0.42 2.60 -2.23; O 2.04 -2.83 -0.14; O -2.01 -2.90 0.24"}}}}, "charges_with_no_value": {"0": "In r²SCAN an electron lies in the film, away from the guest, in most or all of the cells."}, "run_times": ["the guest's starting places, by geometry alone, 2 runs: 9 to 11 s each on 4 vCPUs (AMD EPYC 9755).", "relaxations with a learned potential, and not DFT, 8 runs (114 atoms): 3 to 31 s each on one shared H100.", "relaxations at each charge, in r²SCAN at the searches' cutoff, in our DFT code, 2 runs (114 atoms): 53 to 59 s each on one H100.", "single points in r²SCAN, then r²SCAN+rVV10, then PBEsol, with the search for lower states, in our DFT code, 4 runs (113 to 114 atoms): 68 to 106 s each on 8 vCPUs (AMD EPYC, AMD EPYC 9755, Intel Xeon).", "single points in HSE06, then DD-PBE0, with the search for lower states, in our DFT code, 2 runs (113 atoms): 15 to 17 s each on one H200.", "single points in HSE06, then DD-PBE0, with the search for lower states, in our DFT code, 2 runs (114 atoms): 18 to 38 s each on one H100.", "relaxations of the film with the guest taken out, in r²SCAN at the searches' cutoff, in our DFT code, 2 runs (113 atoms): 88 to 126 s each on 4 vCPUs (AMD EPYC 9755).", "single points in r²SCAN, with the search for lower states, in our DFT code, 2 runs (113 atoms): 49 to 62 s each on 8 vCPUs (AMD EPYC 9755).", "the free atom in r²SCAN, in our DFT code (1 atoms): 24 s on 8 vCPUs (AMD EPYC).", "the free atom in r²SCAN+rVV10, in our DFT code (1 atoms): 31 s on 8 vCPUs (AMD EPYC).", "the free atom in PBEsol, in our DFT code (1 atoms): 10 s on 8 vCPUs (AMD EPYC).", "the free atom in HSE06, in our DFT code (1 atoms): 27 s on 8 vCPUs (AMD EPYC).", "the free atom in DD-PBE0, in our DFT code (1 atoms): 66 s on 8 vCPUs (AMD EPYC 9755).", "the guest's own crystal, relaxed in r²SCAN, in our DFT code (1 atoms): 12 s on 8 vCPUs (AMD EPYC).", "the guest's own crystal, relaxed in r²SCAN+rVV10, in our DFT code (1 atoms): 15 s on 8 vCPUs (AMD EPYC).", "the guest's own crystal, relaxed in PBEsol, in our DFT code (1 atoms): 9 s on 8 vCPUs (AMD EPYC)."]}